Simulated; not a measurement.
{"formula": "Bi6O8S", "space_group": "R-3", "property": "Seebeck coefficient against doping and temperature", "of": {"carriers": "electrons"}, "method": {"name": "Boltzmann equation at a constant relaxation time, on r²SCAN's bands with spin–orbit coupling", "program": "The DFT code and BoltzTraP2 26.3.1"}, "notes": ["BoltzTraP2 interpolated the bands from 205 k-points that symmetry leaves distinct, and misses further points near the edges by about 1 meV.", "Each mass is that of one parabolic band with as many electrons and the same conductivity or Seebeck coefficient.", "The values without an axis are for grains of all orientations side by side.", "While one sign of carrier conducts, the coefficient depends on how the relaxation time changes with energy, and not on its length. The second set of values has scattering in proportion to the density of states, which in doped crystals missed measurements by more, nearly always falling short, and sometimes had the wrong sign.", "The highest power factor is sought among the dopings of 10¹⁷ to 10²¹ per cm³ that give the coefficient the carriers' own sign, and leave the Fermi level within 0.5 eV of the gap.", "Doping only moves the Fermi level in the static crystal's bands, which is crude at 10²¹ per cm³. Phonon drag and polarons are left out, and whether the crystal can be so doped or so heated isn't calculated.", "The remaining notes are on the crystal's structure and ground state.", "With spin–orbit coupling a gap in r²SCAN is usually too narrow, so it needn't be nearer the real one than the gap without."], "caution": "Some of these results are doubtful; see the notes after them.", "structure": {"cell": {"a": 6.885, "c": 20.487}, "sites": [["Bi", "18f", 0.0004, 0.3203, 0.428], ["O", "6c", 0, 0, 0.404], ["O", "18f", 0.0529, 0.6417, 0.8002], ["S", "3a", 0, 0, 0]], "relaxed_in": "r²SCAN", "starting_structure": "a calculated one from the Alexandria database"}, "values": {"net_doping_per_cm3": [1e+18, 1e+19, 1e+20, 1e+21], "seebeck_coefficient_microvolt_per_K": {"300 K": [-514, -318, -140, -35], "600 K": [-607, -409, -218, -65], "900 K": [-658, -460, -265, -89]}, "seebeck_coefficient_with_scattering_by_density_of_states_microvolt_per_K": {"300 K": [-458, -264, -95, 5], "600 K": [-546, -349, -160, -9], "900 K": [-596, -398, -204, -31]}, "seebeck_coefficient_by_axis_microvolt_per_K": {"a": {"300 K": [-514, -318, -140, -35], "600 K": [-607, -409, -218, -66], "900 K": [-658, -460, -265, -91]}, "c": {"300 K": [-515, -319, -141, -35], "600 K": [-607, -409, -218, -63], "900 K": [-656, -458, -263, -85]}}, "conductivity_over_relaxation_time_1e18_per_ohm_m_s": {"300 K": [0.049, 0.49, 4.6, 32], "600 K": [0.042, 0.42, 4.1, 28], "900 K": [0.035, 0.35, 3.3, 24]}, "conductivity_over_relaxation_time_by_axis_1e18_per_ohm_m_s": {"a": {"300 K": [0.046, 0.46, 4.4, 30], "600 K": [0.04, 0.4, 3.8, 26], "900 K": [0.033, 0.33, 3.2, 23]}, "c": {"300 K": [0.054, 0.54, 5.2, 36], "600 K": [0.047, 0.47, 4.5, 31], "900 K": [0.039, 0.39, 3.7, 26]}}, "fermi_level_above_the_conduction_band_bottom_eV": {"300 K": [-0.09, -0.03, 0.05, 0.25], "600 K": [-0.24, -0.12, 0.01, 0.23], "900 K": [-0.42, -0.24, -0.05, 0.2]}, "conductivity_mass_in_electron_masses": {"300 K": [0.58, 0.58, 0.61, 0.89], "600 K": [0.66, 0.67, 0.7, 1.0], "900 K": [0.81, 0.81, 0.84, 1.2]}, "seebeck_mass_in_electron_masses": {"300 K": [1.2, 1.2, 1.2, 1.2], "600 K": [1.2, 1.2, 1.2, 1.1], "900 K": [1.2, 1.2, 1.2, 1.0]}, "highest_power_factor_over_relaxation_time_1e10_W_per_m_K2_s": {"300 K": 9.1, "600 K": 21, "900 K": 29}, "doping_at_that_power_factor_per_cm3": {"300 K": 1e+20, "600 K": 2e+20, "900 K": 3e+20}, "seebeck_coefficient_at_that_power_factor_microvolt_per_K": {"300 K": -136, "600 K": -158, "900 K": -176}, "gap_of_these_bands_eV": 2.15}, "ground_state": {"method": "r²SCAN", "program": "dft", "energy_above_hull_meV_per_atom": 26, "magnetic_order": "none"}, "notes_on_the_results": {"notes": ["The bands have a gap of 2.15 eV, against a gap of 2.39 eV without spin–orbit coupling.", "Within 0.3 eV of their bottom, the conduction bands have minima at the zone-boundary point k = (0.5, 0, 0.5) (3 valleys). Here k is in the reciprocal axes of the conventional cell. Valleys with a barrier of under 15 meV between them count as one.", "The remaining notes are on the crystal's structure and ground state.", "The crystal's relaxation moved far from the starting structure.", "Without spin–orbit coupling, a wide gap in r²SCAN of an oxide of Bi is typically within about 10% of the measured edge of absorption."], "on_the_method": {"known_error": "In our only tests with gaps over 1 eV in r²SCAN, on three oxides and TiCoSb, whose gaps reach 2.2 eV, it fell short of all 14 measured coefficients, typically by a third."}}, "run_times": {"this_property": ["r²SCAN+SOC single point with band energies, 3 runs (15 atoms, 50 k-points): from 17 s (bands at 35 k-points) to 62 s (bands at 178 k-points) on 16 vCPUs (AMD EPYC), summing to 96 s.", "BoltzTraP2, band interpolation and Boltzmann transport (15 atoms, 10 bands, 205 irreducible k-points): 4 s on 4 vCPUs (AMD EPYC).", "BoltzTraP2, band interpolation and search for valleys (15 atoms, 10 bands, 205 irreducible k-points): 3 s on 4 vCPUs (AMD EPYC).", "Together these used 26 vCPU-minutes."]}}